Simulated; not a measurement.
{"formula": "Ba2CrUO6", "space_group": "Fm-3m", "property": "band gap", "method": {"name": "HSE06, without phonons or spin–orbit coupling", "program": "dft", "known_error": "We have no test on such magnets, and in our tests on four magnetic dioxides of actinides HSE06 missed the measured gap by 0.3 eV on average."}, "notes": ["Whether the gap is direct is judged in the zone of the magnetic cell, which is twice as large as the crystal's primitive cell and folds its bands.", "Excitations within a partly filled d shell can absorb light far below this gap.", "Spin–orbit coupling, which is left out, splits a partly filled f shell, and may change this gap markedly.", "The remaining notes are on the crystal's structure and ground state.", "The ground state's moments on uranium are the spins alone, without the orbital moments that spin–orbit coupling brings. The real moments on uranium, and their order, may be quite different, or they may vanish.", "r²SCAN+U can choose the wrong magnetic order, or give one to a crystal that really has none."], "caution": "The crystal's structure or ground state is in some doubt; see the notes after the results.", "structure": {"cell": {"a": 8.325}, "sites": [["Ba", "8c", 0.25, 0.25, 0.25], ["Cr", "4a", 0, 0, 0], ["U", "4b", 0.5, 0.5, 0.5], ["O", "24e", 0.2421, 0, 0]], "relaxed_in": "r²SCAN+U (U = 1 eV on Cr and 1 eV on uranium)", "starting_structure": "a calculated one from the Materials Project"}, "values": {"band_gap_eV": 3.8, "gap_type": "indirect", "least_direct_gap_eV": 3.84, "band_gap_with_spin_orbit_eV": null, "sizes_of_the_largest_moments_within_atomic_spheres_μB": {"Cr": 2.47, "U": 0.87}}, "ground_state": {"method": "r²SCAN+U", "program": "dft", "energy_above_hull_meV_per_atom": 0, "band_gap_eV": 2.45, "band_gap_with_spin_orbit_eV": 2.23, "magnetic_order": "antiferromagnetic"}, "notes_on_the_results": {"notes": ["HSE06 with spin–orbit coupling isn't set up here for magnets. The change that the coupling makes in r²SCAN+U would leave a gap of 3.59 eV, but what it does to this partly filled shell there needn't hold in HSE06.", "The remaining notes are on the crystal's structure and ground state.", "One compound that might be among its lowest competing phases, Ba₁₇U₁₁O₄₂ (from the Materials Project, space group P-1, with 70 atoms in its primitive cell), went uncalculated, so the energy above the hull may be too low.", "The lowest calculated mixture of competing phases rests on the fitted energy of Cr, with which that metal's compounds are usually off by 0.1 eV for each of its atoms, and seldom by over 0.3. Alloys and other metal-rich compounds of Cr are left out in r²SCAN+U, and one of them might lower the mixture."]}, "run_times": {"this_property": ["HSE06 single point with band energies, 2 runs (20 atoms, 32 k-points, bands at 1 k-point, spin-polarised): 89 s to 3.1 min each on 16 vCPUs.", "PBEsol+U single point, 2 runs (20 atoms, 8 k-points, spin-polarised): 7 to 8 s each on 4 vCPUs (AMD EPYC).", "PBEsol+U search for the lowest filling of the orbitals (20 atoms, 8 k-points, spin-polarised, light settings): 15 s on 4 vCPUs (AMD EPYC).", "Together these used 75 vCPU-minutes."]}}